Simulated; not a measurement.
{"formula": "ZrMo2", "space_group": "Fd-3m", "property": "relaxed structure and ground state", "method": {"name": "vdW-DF-cx", "program": "VASP 6.6.1", "in_general": "The crystal is relaxed with density functional theory in VASP, a plane-wave PAW code, using vdW-DF-cx, a nonlocal van der Waals functional, with spin. DFT starts from a learned potential's guess (PET-MAD or PET-OMat) where that lies near the starting structure, and from the starting structure too where the guess goes far. A few collinear magnetic orders are tried wherever a moment survives, and the relaxation keeps the starting symmetry unless such an order lowers it. All this is at 0 K, for perfectly ordered crystals, without zero-point energy, spin–orbit coupling or a Hubbard U. VASP gives the energies, forces and stresses, and our own optimiser moves the atoms and the cell, with the stress corrected for the finite cutoff."}, "structure": {"origin_choice": 2, "cell": {"a": 7.541}, "sites": [["Zr", "8a", 0.125, 0.125, 0.125], ["Mo", "16d", 0.5, 0.5, 0.5]], "relaxed_in": "vdW-DF-cx", "starting_structure": "a measured one from the Crystallography Open Database", "before_relaxation": {"space_group": "Fd-3m", "origin_choice": 2, "cell": {"a": 7.587}, "sites": [["Zr", "8a", 0.125, 0.125, 0.125], ["Mo", "16d", 0.5, 0.5, 0.5]]}}, "values": {"volume_Å3_per_atom": 17.87, "density_g_per_cm3": 8.77, "formation_energy_eV_per_atom": -0.123, "band_gap_eV": 0.0, "magnetic_order": "none"}, "measured": ["Measured at an unlisted temperature: a = 7.587 Å (Rapp, Journal of the Less-Common Metals 21, 27, 1970; COD 1522745). The relaxed volume is 1.8% smaller."], "notes_on_the_results": {"notes": ["Relaxed ZrMo₂: space group Fd-3m, 6 atoms in the primitive cell, 17.87 Å³ per atom, 8.77 g/cm³", "Neighbours: Zr has 12 Mo at 3.13 Å and 4 Zr at 3.27 Å. Mo has 6 Mo at 2.67 Å and 6 Zr at 3.13 Å [icosahedron].", "Formation energy: −0.123 eV per atom, from hcp Zr (space group P6_3/mmc) and bcc Mo (space group Im-3m).", "Magnetism: no moments. No lower state came from starting with parallel spins.", "Band gap (vdW-DF-cx): none, so it is a metal. The density of states at the Fermi level, averaged over about 0.1 eV, is 0.53 per eV per atom."]}, "run_times": {"this_calculation": ["VASP, vdW-DF-cx single point, 4 runs (6 atoms): from 29 s (6×6×6 k-mesh, light settings) to 52 s (6×6×6 k-mesh, spin-polarised, light settings) on 16 vCPUs, summing to 2.5 min.", "The learned potential PET-OMat, finite-difference Hessian to precondition DFT's relaxation (6 atoms): 8 s on 4 vCPUs (AMD EPYC).", "VASP, vdW-DF-cx relaxation (6 atoms, 6×6×6 k-mesh, 4 steps): 78 s on 16 vCPUs (AMD EPYC).", "VASP, vdW-DF-cx single point with band energies (6 atoms, 432 k-points, bands at 45 k-points): 45 s on 16 vCPUs (AMD EPYC).", "Together these used 73 vCPU-minutes."]}}